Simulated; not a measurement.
{"formula": "CsTmZnSe3", "space_group": "Cmcm", "property": "point defect", "of": {"defect": "Cs vacancy"}, "method": {"name": "r²SCAN+rVV10 supercell at one k-point, searched from several starting structures in PBEsol, corrected for its size, and set against HSE06's band edges", "program": "VASP 6.6.1, with our DFT code for the band edges and the permittivity, and pydefect 0.10.1 for the correction", "known_error": "This sort of defect wasn't checked systematically, but donors' levels deeper than 0.1 eV were 0.4 eV from measured ones on average, and anion vacancies' 0.6 eV, and localised holes were up to 0.8 eV too deep; formation energies were 0.5 eV off for Schottky and Frenkel pairs, nearly all in halides, and a like calculation of neutral oxygen vacancies was 0.8 eV off."}, "notes": ["Charges from +1 to −1 were calculated, in a supercell of 48 atoms whose images lie 10.0 Å apart. There, at one mean-value k-point, away from Γ, VASP relaxed five defect structures with PBEsol, and then, with r²SCAN+rVV10, the best at each charge that the defect held. A relaxation stops, often at its first step in the second functional, once it is predicted to gain under 4 meV more in the first or 8 meV in the second, and that gain is counted. One that runs out of steps may have up to 50 meV left. The size correction (after Kumagai and Oba) uses a static permittivity of 6.7 to 12.2 by axis.", "The competing phases have Tm only as trivalent, so a real phase with another valence could raise the defect's least cost.", "The remaining notes are on the crystal's structure and ground state.", "Tm is calculated as trivalent, with its 4f electrons held in the core, so their moment and levels are left out. Its PAW file is pslibrary's, regenerated with an added f projector that was set by agreement with VASP.", "Tm's empty 4f level may really lie below the conduction band, and narrow the gap.", "The gap in r²SCAN+rVV10 is usually too narrow, unless a real 4f level lies inside it."], "caution": "Some of these results are doubtful; see the notes after them.", "structure": {"cell": {"a": 4.08, "b": 15.806, "c": 10.761}, "sites": [["Cs", "4c", 0, 0.2583, 0.25], ["Tm", "4a", 0, 0, 0], ["Zn", "4c", 0, 0.5407, 0.25], ["Se", "4c", 0, 0.946, 0.25], ["Se", "8f", 0, 0.3822, 0.5556]], "relaxed_in": "r²SCAN+rVV10", "starting_structure": "a measured one from the Crystallography Open Database"}, "values": {"host_band_gap_eV": 3.07, "stable_charges": [0, -1], "further_charges_may_be_stable": true, "transition_levels": [{"charges": "0/-1", "above_valence_band_eV": 0.17, "below_conduction_band_eV": 2.9}], "formation_energy_with_fermi_level_at_valence_band_top_eV": {"0": 1.38, "-1": 1.55}, "formation_energy_with_fermi_level_in_mid_gap_eV": 0.02, "growth_for_these_energies": {"favours_the_defect": "most", "chemical_potentials_from_elements_at_0_K_eV": {"Cs": -2.83}, "in_equilibrium_with": ["elemental Se", "solid ZnSe from the Materials Project", "solid CsTm₃Se₅ (structure by analogy)"]}, "opposite_growth": {"chemical_potentials_from_elements_at_0_K_eV": {"Cs": -1.28}, "in_equilibrium_with": ["elemental Zn", "solid CsTmSe₂ (structure by analogy)", "solid Cs₂ZnSe₂ (structure by analogy)"], "adds_to_formation_energy_eV": 1.55}, "unpaired_electrons": {"0": 1, "-1": 0}}, "ground_state": {"method": "r²SCAN+rVV10", "program": "our DFT code", "energy_above_hull_meV_per_atom": 0, "magnetic_order_without_4f_moments": "none"}, "notes_on_the_results": {"notes": ["Aligned by the mean electrostatic potential, HSE06's valence-band top lies 0.29 eV below r²SCAN+rVV10's, and its conduction-band bottom 0.19 eV above r²SCAN+rVV10's, whose gap is 2.59 eV with the supercell's settings. The 4f electrons of Tm are held in the core, so any band edge, level or trapping that they would bring is left out. Unless it is said below, a deep level stays put while those edges move, so its depth changes by that edge's shift.", "At the level (0/−1) the hole is localised on a single Se (one with 2 Cs, 2 Tm and 1 Zn neighbours), though it is at the point of spreading. Its energy is taken from the orbital that it empties, in the distorted cell with that orbital filled, since r²SCAN would spread it out, and moves with the valence-band top from r²SCAN to HSE06. In our tests holes that spread this far over their neighbours came out 0.2 to 0.3 eV too deep in a cell of the usual size. So this acceptor may really be shallow. It isn't known whether the defect can turn positive, since no starting structure put a second hole into the first one's distortion.", "At a charge of −1, its 8 nearest Se (at first 3.60 to 3.83 Å away) move by under 0.05 Å on average, its 2 nearest Zn (at first 4.00 Å away) move by under 0.05 Å on average, and its 2 nearest Cs (at first 4.08 Å away) move about 0.25 Å inwards. At a charge of 0 the defect has the localised hole. 36% of its orbital is on one Se, with 17% in all on two more Se and 7% on one Tm, up to 4.8 Å away. The first Se's bond to Zn, of 2.42 Å, lengthens by 0.17 Å, its 2 bonds to Tm, of 2.80 Å, lengthen by between 0.12 and 0.21 Å, and its 2 bonds to Cs, of 3.58 to 3.79 Å, lengthen by between 0.13 and 0.17 Å.", "The following capture's numbers are only for information, and aren't settled, since the carrier is loosely trapped, and in GaN such a one's emission came out 0.8 eV too low. At a charge of 0 the defect can capture an electron from the conduction-band bottom, which frees 2.90 eV. The atoms then move, by 4.2 amu^½ Å in mass-weighted distance, and give 0.59 eV to phonons, so the emission peaks at 2.31 eV. Of that relaxation, 0.17 eV is the correction for the cell's size, mostly for the ions' polarisation beyond it. The motion and its forces are only those within the cell. By the forces that set off that motion, the phonons' mean energy is 21 meV, and so the Huang–Rhys factor is 28. That makes the band 0.26 eV wide at half its height in the cold, and 0.42 eV at 300 K. The two states' parabolas cross 2.3 eV up, which is the classical barrier to capture without light. Any error in HSE06's gap passes into these energies.", "With the Fermi level less than 1.51 eV below the conduction-band bottom its energy is below zero, so it would form until it had pushed the Fermi level back.", "HSE06 often makes so wide a gap too narrow, by a few tenths of an eV or, in the widest, by over 2 eV, so levels may lie further from one edge or both than is given, and one just inside the true gap may be missed. The edges' error also passes into the formation energies of charged states, and of those with a shallow or localised carrier."]}, "run_times": {"this_property": ["Our DFT code, r²SCAN single point, 2 runs (12 atoms): 14 s (48 k-points) and 20 s (120 k-points) on 4 vCPUs (Intel Xeon).", "Our DFT code, r²SCAN single point with band energies (12 atoms, 48 k-points, bands at 52 k-points): 13 s on 16 vCPUs (Intel Xeon).", "Our DFT code, r²SCAN single point with band energies, 2 runs (12 atoms): 13 s (48 k-points, bands at 8 k-points) and 27 s (81 k-points, bands at 4 k-points) on 4 vCPUs (Intel Xeon).", "Our DFT code, HSE06 single point with band energies (12 atoms, 48 k-points, bands at 1 k-point): 2.8 min on 16 vCPUs (Intel Xeon).", "Our DFT code, r²SCAN DFPT Γ-point phonons, permittivity and Born charges with their ground state (12 atoms, 81 k-points, 768-point k-mesh for the field's response in a reduced basis): 26 min on 16 vCPUs (Intel Xeon).", "pydefect, finite-size charge corrections, 10 runs: 2 to 4 s each on 4 vCPUs (AMD EPYC), summing to 28 s.", "Its runs, timed or not, include those on the perfect crystal, and any on an element, but not those behind its hull of competing phases."]}}